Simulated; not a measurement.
{"formula": "KUVO6", "space_group": "P2_1/c", "property": "Bader charges", "method": {"name": "r²SCAN, with Bader's analysis of the density", "program": "our DFT code", "known_error": "In our tests on over 100 crystals, our DFT code's and VASP's mean charges of an element differed by 0.01 e in the median, and by about 0.3 e at most, in perchlorates, where our DFT code's match a calculation with all the electrons."}, "notes": ["Sites are numbered by element in the order of the structure's list, and are given only where an element's atoms differ by 0.05 e or more.", "A Bader charge is not an oxidation state: in a salt it's usually smaller, and in an alloy it also counts how the atoms share the space.", "Our own script averages the atoms' charges, and gives any maximum of the density on a bond between two like atoms of a non-metal or metalloid to those atoms.", "The values leave out spin–orbit coupling.", "The remaining notes are on the crystal's structure and ground state.", "Where empty 5f levels set the gap, that in r²SCAN can be far narrower than a hybrid functional's, and we haven't tested it against measurement.", "With spin–orbit coupling a gap in r²SCAN is usually too narrow, so it needn't be nearer the real one than the gap without."], "caution": "The crystal's structure or ground state is in some doubt; see the notes after the results.", "structure": {"cell": {"a": 6.705, "b": 8.347, "c": 10.482, "beta": 102.4}, "sites": [["K", "4e", 0.0354, 0.2103, 0.3414], ["U", "4e", 0.4862, 0.0217, 0.1805], ["V", "4e", 0.3805, 0.6464, 0.9477], ["O", "4e", 0.1426, 0.6276, 0.9488], ["O", "4e", 0.2195, 0.074, 0.135], ["O", "4e", 0.2466, 0.0306, 0.7722], ["O", "4e", 0.4014, 0.7088, 0.7845], ["O", "4e", 0.4588, 0.0617, 0.3951], ["O", "4e", 0.4572, 0.6561, 0.5058]], "relaxed_in": "r²SCAN", "starting_structure": "a calculated one from the Materials Project"}, "values": {"mean_charges_e": {"K": 0.91, "U": 3.05, "V": 2.28, "O": -1.04}, "charges_of_unlike_sites_e": {"O1": -0.86, "O2": -0.96, "O3": -0.97, "O4": -1.15, "O5": -1.17, "O6": -1.13}, "mean_basin_volumes_Å3": {"K": 21.1, "U": 14.1, "V": 7.1, "O": 16.5}}, "ground_state": {"method": "r²SCAN", "program": "our DFT code", "energy_above_hull_meV_per_atom": 0, "magnetic_order": "none"}, "notes_on_the_results": {"notes": ["The remaining notes are on the crystal's structure and ground state.", "The ground state's band edges weren't searched for again with spin–orbit coupling, so its gap with that may be too wide."]}, "run_times": {"this_property": ["Our DFT code, r²SCAN single point with Bader charges (36 atoms, 72 k-points): 41 s on 16 vCPUs (AMD EPYC)."]}}